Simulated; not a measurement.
{"material": "amorphous Nb₀.₈Ge₀.₂O₂.₄ on 4H-SiC", "family": "amorphous insulators on GaN and silicon carbide", "design": {"channel": "4H-SiC", "host": "Nb", "guest": "Ge", "share": 0.2, "nitrogen": 0}, "what": "one periodic stack of amorphous Nb₀.₈Ge₀.₂O₂.₄ and 4H-SiC(0001), with two interfaces", "formula": "Nb24C120Ge6H24O84Si120", "method": "Quenched from the melt with the learned potential PET-MAD, and partly relaxed in r²SCAN with the channel's inner planes held. The barriers use this stack's line-up, HSE06 edges for the channel, and dielectric-dependent PBE0 edges for the vibrating glass. The channel is two mirrored halves, whose backs are capped with hydrogen and face each other across a gap.", "check_against_measurements": {"summary": "Barriers for holes were compared with 18 photoemission values from three groups, mostly of simple oxides on GaN. A change of insulator within one group's values was 0.63 eV off, against 1.03 eV for predicting no change, but among the metal oxides alone it was hardly better than predicting no change. Barriers for electrons failed the same check (1.6 eV off, no better than no change), and oxynitrides, the interface's own dipole and the other properties are unchecked.", "properties": {"barrier for holes": {"bar": "missed, with an error in a change of 0.63 eV, where 0.5 was allowed and predicting no change gives 1.03", "least_change_taken_as_resolved": "0.65 eV"}}, "failed": {"barrier for electrons": "an error in a change of 1.63 eV, against a bar of 0.50 and 1.60 for predicting no change"}}, "known_limit": "Against 12 measured cases on GaN and SiC, ten of this method's conduction edges were within about 0.8 eV, as often high as low. MgO's was about 3 eV too low, and that of an oxide of Al and Ti 1.5 eV too high. So a change in the barrier for electrons between insulators was no better than predicting none.", "caveats": ["By our own rule, a cell is partly crystallised if its cations' strongest Bragg peak is over half a perfect crystal's. Glassy ones have 0.15 to 0.4 of it, and some lie between.", "The hybrid's gaps of these glasses can miss those of real films by about 2 eV either way. Silica's is 9.9 eV against a measured 8.9 (Afanas'ev and Stesmans, 2000), and MgO's barriers on GaN are 2.3 eV for holes and 0.1 for electrons, against a measured 1.2 and 2.8 (Supardan and colleagues, 2019)."], "quench_ps": 13.8, "partly_crystallised": false, "strongest_bragg_peak_of_the_cations": 0.465, "barriers_ev": {"electrons": 0.537, "holes": 1.95}, "r2scan_gap_at_one_k_point_ev": 1.317, "largest_force_left_ev_angstrom": 0.109, "structure_from_learned_potential": {"lattice_angstrom": [[9.228, 5.328, 0.0], [-9.228, 5.328, 0.0], [0.0, 0.0, 50.949]], "sites_fractional": [["Si", 0.9975, 0.5047, 0.5377], ["Si", 0.1731, 0.8438, 0.5383], ["Si", 0.9951, 0.0008, 0.5391], ["Si", 0.166, 0.3371, 0.5379], ["Si", 0.3375, 0.6685, 0.5383], ["Si", 0.3393, 0.1726, 0.5389], ["Si", 0.5034, 0.5022, 0.5359], ["Si", 0.6655, 0.8343, 0.5375], ["Si", 0.5004, 0.0038, 0.538], ["Si", 0.6664, 0.3363, 0.5354], ["Si", 0.8361, 0.6707, 0.5376], ["Si", 0.8375, 0.1754, 0.5378], ["C", 0.1696, 0.6716, 0.5272], ["C", 0.3365, 0.0066, 0.5251], ["C", 0.1665, 0.1678, 0.5275], ["C", 0.3345, 0.5015, 0.5255], ["C", 0.5004, 0.8359, 0.5258], ["C", 0.4996, 0.3357, 0.5243], ["C", 0.6698, 0.6704, 0.5251], ["C", 0.8318, 0.0033, 0.526], ["C", 0.6683, 0.1689, 0.5256], ["C", 0.8339, 0.5046, 0.5246], ["C", 0.0023, 0.8379, 0.5263], ["C", 0.0025, 0.3404, 0.5251], ["Si", 0.1675, 0.6676, 0.4891], ["Si", 0.3338, 0.0013, 0.4885], ["Si", 0.1665, 0.1663, 0.4892], ["Si", 0.3331, 0.5001, 0.4884], ["Si", 0.4999, 0.8337, 0.4886], ["Si", 0.4993, 0.3332, 0.4879], ["Si", 0.6675, 0.6674, 0.4882], ["Si", 0.833, 0.0005, 0.4887], ["Si", 0.6668, 0.1665, 0.4884], ["Si", 0.8336, 0.501, 0.488], ["Si", 0.0005, 0.8344, 0.4888], ["Si", 0.0004, 0.3347, 0.4883], ["C", 0.1667, 0.5, 0.4762], ["C", 0.3333, 0.8333, 0.4762], ["C", 0.1667, 1.0, 0.4762], ["C", 0.3333, 0.3333, 0.4762], ["C", 0.5, 0.6667, 0.4762], ["C", 0.5, 0.1667, 0.4762], ["C", 0.6667, 0.5, 0.4762], ["C", 0.8333, 0.8333, 0.4762], ["C", 0.6667, 1.0, 0.4762], ["C", 0.8333, 0.3333, 0.4762], ["C", 0.0, 0.6667, 0.4762], ["C", 0.0, 0.1667, 0.4762], ["Si", 0.1667, 0.5, 0.439], ["Si", 0.3333, 0.8333, 0.439], ["Si", 0.1667, 1.0, 0.439], ["Si", 0.3333, 0.3333, 0.439], ["Si", 0.5, 0.6667, 0.439], ["Si", 0.5, 0.1667, 0.439], ["Si", 0.6667, 0.5, 0.439], ["Si", 0.8333, 0.8333, 0.439], ["Si", 0.6667, 1.0, 0.439], ["Si", 0.8333, 0.3333, 0.439], ["Si", 0.0, 0.6667, 0.439], ["Si", 0.0, 0.1667, 0.439], ["C", 0.1667, 0.6667, 0.4267], ["C", 0.3333, 0.0, 0.4267], ["C", 0.1667, 0.1667, 0.4267], ["C", 0.3333, 0.5, 0.4267], ["C", 0.5, 0.8333, 0.4267], ["C", 0.5, 0.3333, 0.4267], ["C", 0.6667, 0.6667, 0.4267], ["C", 0.8333, 0.0, 0.4267], ["C", 0.6667, 0.1667, 0.4267], ["C", 0.8333, 0.5, 0.4267], ["C", 0.0, 0.8333, 0.4267], ["C", 0.0, 0.3333, 0.4267], ["Si", 0.1667, 0.6667, 0.3896], ["Si", 0.3333, 0.0, 0.3896], ["Si", 0.1667, 0.1667, 0.3896], ["Si", 0.3333, 0.5, 0.3896], ["Si", 0.5, 0.8333, 0.3896], ["Si", 0.5, 0.3333, 0.3896], ["Si", 0.6667, 0.6667, 0.3896], ["Si", 0.8333, 0.0, 0.3896], ["Si", 0.6667, 0.1667, 0.3896], ["Si", 0.8333, 0.5, 0.3896], ["Si", 0.0, 0.8333, 0.3896], ["Si", 0.0, 0.3333, 0.3896], ["C", 1.0, 0.5, 0.3774], ["C", 0.1667, 0.8333, 0.3774], ["C", 0.0, 0.0, 0.3774], ["C", 0.1667, 0.3333, 0.3774], ["C", 0.3333, 0.6667, 0.3774], ["C", 0.3333, 0.1667, 0.3774], ["C", 0.5, 0.5, 0.3774], ["C", 0.6667, 0.8333, 0.3774], ["C", 0.5, 1.0, 0.3774], ["C", 0.6667, 0.3333, 0.3774], ["C", 0.8333, 0.6667, 0.3774], ["C", 0.8333, 0.1667, 0.3774], ["Si", 1.0, 0.5, 0.3402], ["Si", 0.1667, 0.8333, 0.3402], ["Si", 0.0, 0.0, 0.3402], ["Si", 0.1667, 0.3333, 0.3402], ["Si", 0.3333, 0.6667, 0.3402], ["Si", 0.3333, 0.1667, 0.3402], ["Si", 0.5, 0.5, 0.3402], ["Si", 0.6667, 0.8333, 0.3402], ["Si", 0.5, 1.0, 0.3402], ["Si", 0.6667, 0.3333, 0.3402], ["Si", 0.8333, 0.6667, 0.3402], ["Si", 0.8333, 0.1667, 0.3402], ["C", 0.1667, 0.6667, 0.3278], ["C", 0.3333, 0.0, 0.3278], ["C", 0.1667, 0.1667, 0.3278], ["C", 0.3333, 0.5, 0.3278], ["C", 0.5, 0.8333, 0.3278], ["C", 0.5, 0.3333, 0.3278], ["C", 0.6667, 0.6667, 0.3278], ["C", 0.8333, 0.0, 0.3278], ["C", 0.6667, 0.1667, 0.3278], ["C", 0.8333, 0.5, 0.3278], ["C", 0.0, 0.8333, 0.3278], ["C", 0.0, 0.3333, 0.3278], ["H", 0.1667, 0.6667, 0.3068], ["H", 0.3333, 0.0, 0.3068], ["H", 0.1667, 0.1667, 0.3068], ["H", 0.3333, 0.5, 0.3068], ["H", 0.5, 0.8333, 0.3068], ["H", 0.5, 0.3333, 0.3068], ["H", 0.6667, 0.6667, 0.3068], ["H", 0.8333, 0.0, 0.3068], ["H", 0.6667, 0.1667, 0.3068], ["H", 0.8333, 0.5, 0.3068], ["H", 0.0, 0.8333, 0.3068], ["H", 0.0, 0.3333, 0.3068], ["Si", 0.0031, 0.5066, 0.0002], ["Si", 0.1696, 0.8385, 0.9994], ["Si", 0.0047, 0.0106, 0.9968], ["Si", 0.1688, 0.3357, 0.9982], ["Si", 0.332, 0.6692, 0.9992], ["Si", 0.3343, 0.1687, 0.0007], ["Si", 0.5036, 0.5022, 0.9999], ["Si", 0.6669, 0.8331, 0.9998], ["Si", 0.5006, 0.0036, 0.9999], ["Si", 0.6677, 0.3345, 0.0016], ["Si", 0.8324, 0.6696, 0.0005], ["Si", 0.8302, 0.1671, 0.9997], ["C", 0.1678, 0.6709, 0.0124], ["C", 0.3344, 0.0019, 0.0127], ["C", 0.1683, 0.1712, 0.012], ["C", 0.3342, 0.5027, 0.0112], ["C", 0.5, 0.8354, 0.0114], ["C", 0.5011, 0.3349, 0.0126], ["C", 0.6676, 0.669, 0.0132], ["C", 0.8347, 0.0021, 0.0112], ["C", 0.6661, 0.1676, 0.0131], ["C", 0.8352, 0.5032, 0.0127], ["C", 0.0015, 0.8393, 0.0105], ["C", 0.0008, 0.3362, 0.0108], ["Si", 0.1669, 0.6675, 0.0494], ["Si", 0.3334, 0.0, 0.0495], ["Si", 0.1665, 0.1673, 0.049], ["Si", 0.3333, 0.5003, 0.0488], ["Si", 0.4999, 0.8335, 0.049], ["Si", 0.4999, 0.3335, 0.0495], ["Si", 0.6669, 0.6672, 0.0496], ["Si", 0.834, 0.0002, 0.0487], ["Si", 0.6664, 0.1664, 0.0497], ["Si", 0.8339, 0.5007, 0.0496], ["Si", 0.0004, 0.8352, 0.0485], ["Si", 0.0003, 0.3337, 0.0488], ["C", 0.1667, 0.5, 0.0617], ["C", 0.3333, 0.8333, 0.0617], ["C", 0.1667, 1.0, 0.0617], ["C", 0.3333, 0.3333, 0.0617], ["C", 0.5, 0.6667, 0.0617], ["C", 0.5, 0.1667, 0.0617], ["C", 0.6667, 0.5, 0.0617], ["C", 0.8333, 0.8333, 0.0617], ["C", 0.6667, 1.0, 0.0617], ["C", 0.8333, 0.3333, 0.0617], ["C", 0.0, 0.6667, 0.0617], ["C", 0.0, 0.1667, 0.0617], ["Si", 0.1667, 0.5, 0.0988], ["Si", 0.3333, 0.8333, 0.0988], ["Si", 0.1667, 1.0, 0.0988], ["Si", 0.3333, 0.3333, 0.0988], ["Si", 0.5, 0.6667, 0.0988], ["Si", 0.5, 0.1667, 0.0988], ["Si", 0.6667, 0.5, 0.0988], ["Si", 0.8333, 0.8333, 0.0988], ["Si", 0.6667, 1.0, 0.0988], ["Si", 0.8333, 0.3333, 0.0988], ["Si", 0.0, 0.6667, 0.0988], ["Si", 0.0, 0.1667, 0.0988], ["C", 0.1667, 0.6667, 0.1112], ["C", 0.3333, 0.0, 0.1112], ["C", 0.1667, 0.1667, 0.1112], ["C", 0.3333, 0.5, 0.1112], ["C", 0.5, 0.8333, 0.1112], ["C", 0.5, 0.3333, 0.1112], ["C", 0.6667, 0.6667, 0.1112], ["C", 0.8333, 0.0, 0.1112], ["C", 0.6667, 0.1667, 0.1112], ["C", 0.8333, 0.5, 0.1112], ["C", 0.0, 0.8333, 0.1112], ["C", 0.0, 0.3333, 0.1112], ["Si", 0.1667, 0.6667, 0.1483], ["Si", 0.3333, 0.0, 0.1483], ["Si", 0.1667, 0.1667, 0.1483], ["Si", 0.3333, 0.5, 0.1483], ["Si", 0.5, 0.8333, 0.1483], ["Si", 0.5, 0.3333, 0.1483], ["Si", 0.6667, 0.6667, 0.1483], ["Si", 0.8333, 0.0, 0.1483], ["Si", 0.6667, 0.1667, 0.1483], ["Si", 0.8333, 0.5, 0.1483], ["Si", 0.0, 0.8333, 0.1483], ["Si", 0.0, 0.3333, 0.1483], ["C", 1.0, 0.5, 0.1605], ["C", 0.1667, 0.8333, 0.1605], ["C", 0.0, 0.0, 0.1605], ["C", 0.1667, 0.3333, 0.1605], ["C", 0.3333, 0.6667, 0.1605], ["C", 0.3333, 0.1667, 0.1605], ["C", 0.5, 0.5, 0.1605], ["C", 0.6667, 0.8333, 0.1605], ["C", 0.5, 1.0, 0.1605], ["C", 0.6667, 0.3333, 0.1605], ["C", 0.8333, 0.6667, 0.1605], ["C", 0.8333, 0.1667, 0.1605], ["Si", 1.0, 0.5, 0.1977], ["Si", 0.1667, 0.8333, 0.1977], ["Si", 0.0, 0.0, 0.1977], ["Si", 0.1667, 0.3333, 0.1977], ["Si", 0.3333, 0.6667, 0.1977], ["Si", 0.3333, 0.1667, 0.1977], ["Si", 0.5, 0.5, 0.1977], ["Si", 0.6667, 0.8333, 0.1977], ["Si", 0.5, 1.0, 0.1977], ["Si", 0.6667, 0.3333, 0.1977], ["Si", 0.8333, 0.6667, 0.1977], ["Si", 0.8333, 0.1667, 0.1977], ["C", 0.1667, 0.6667, 0.2101], ["C", 0.3333, 0.0, 0.2101], ["C", 0.1667, 0.1667, 0.2101], ["C", 0.3333, 0.5, 0.2101], ["C", 0.5, 0.8333, 0.2101], ["C", 0.5, 0.3333, 0.2101], ["C", 0.6667, 0.6667, 0.2101], ["C", 0.8333, 0.0, 0.2101], ["C", 0.6667, 0.1667, 0.2101], ["C", 0.8333, 0.5, 0.2101], ["C", 0.0, 0.8333, 0.2101], ["C", 0.0, 0.3333, 0.2101], ["H", 0.1667, 0.6667, 0.2311], ["H", 0.3333, 0.0, 0.2311], ["H", 0.1667, 0.1667, 0.2311], ["H", 0.3333, 0.5, 0.2311], ["H", 0.5, 0.8333, 0.2311], ["H", 0.5, 0.3333, 0.2311], ["H", 0.6667, 0.6667, 0.2311], ["H", 0.8333, 0.0, 0.2311], ["H", 0.6667, 0.1667, 0.2311], ["H", 0.8333, 0.5, 0.2311], ["H", 0.0, 0.8333, 0.2311], ["H", 0.0, 0.3333, 0.2311], ["O", 0.6811, 0.5091, 0.7135], ["Nb", 0.354, 0.5305, 0.8919], ["O", 0.6887, 0.1111, 0.8684], ["O", 0.3488, 0.5939, 0.6233], ["Nb", 0.8247, 0.4942, 0.9463], ["O", 0.9252, 0.7605, 0.81], ["O", 0.5202, 0.5074, 0.9686], ["Nb", 0.8786, 0.5676, 0.8086], ["O", 0.6558, 0.8122, 0.5699], ["O", 0.2349, 0.3613, 0.6642], ["O", 0.8657, 0.7817, 0.7418], ["O", 0.1177, 0.0795, 0.6689], ["Ge", 0.9308, 0.9666, 0.745], ["O", 0.7155, 0.7893, 0.8402], ["O", 0.1922, 0.0667, 0.9234], ["O", 0.8352, 0.0536, 0.7335], ["O", 0.0573, 0.5895, 0.8181], ["Nb", 0.1275, 0.2027, 0.9361], ["O", 0.8297, 0.3629, 0.8292], ["O", 0.9805, 0.5085, 0.5698], ["O", 0.7452, 0.8001, 0.9166], ["O", 0.7024, 0.0529, 0.9158], ["Nb", 0.405, 0.4893, 0.6519], ["Nb", 0.0563, 0.4606, 0.8471], ["O", 0.5032, 0.0173, 0.9675], ["O", 0.9723, 0.0235, 0.7784], ["O", 0.0898, 0.06, 0.7243], ["Nb", 0.9229, 0.2628, 0.7394], ["O", 0.6612, 0.3428, 0.567], ["O", 0.3623, 0.325, 0.7097], ["O", 0.0274, 0.6728, 0.6141], ["Nb", 0.189, 0.6726, 0.9397], ["O", 0.5285, 0.2373, 0.8446], ["O", 0.7174, 0.541, 0.9239], ["O", 0.1142, 0.1999, 0.6179], ["O", 0.5066, 0.1721, 0.6117], ["Nb", 0.1773, 0.6373, 0.627], ["O", 0.9899, 0.6285, 0.9228], ["O", 0.8296, 0.2212, 0.7757], ["O", 0.2294, 0.0195, 0.6204], ["O", 0.8425, 0.6758, 0.5704], ["Ge", 0.8431, 0.144, 0.8895], ["O", 0.9241, 0.7931, 0.8805], ["O", 0.2915, 0.8504, 0.9233], ["O", 0.403, 0.4273, 0.8644], ["O", 0.859, 0.0616, 0.8182], ["O", 0.9402, 0.8976, 0.6256], ["Nb", 0.9695, 0.2084, 0.7944], ["Nb", 0.8611, 0.5958, 0.7344], ["O", 0.9937, 0.5859, 0.8671], ["Nb", 0.8189, 0.9049, 0.5998], ["O", 0.8003, 0.3334, 0.9263], ["Nb", 0.8151, 0.8651, 0.808], ["Nb", 0.6379, 0.6689, 0.9429], ["O", 0.9631, 0.9903, 0.5712], ["O", 0.831, 0.0698, 0.611], ["O", 0.2164, 0.5707, 0.9146], ["O", 0.6833, 0.5946, 0.8764], ["Nb", 0.3429, 0.984, 0.596], ["O", 0.6819, 0.3356, 0.9692], ["Nb", 0.875, 0.6115, 0.8893], ["Ge", 0.1043, 0.0523, 0.6355], ["O", 0.4715, 0.6028, 0.9247], ["Nb", 0.5719, 0.4298, 0.8535], ["O", 0.0074, 0.5299, 0.9675], ["Nb", 0.1644, 0.2067, 0.6992], ["Ge", 0.8942, 0.5746, 0.5913], ["O", 0.1555, 0.3411, 0.5702], ["Nb", 0.3176, 0.0259, 0.9413], ["O", 0.9752, 0.1833, 0.9173], ["O", 0.082, 0.3064, 0.7606], ["O", 0.5123, 0.5034, 0.5685], ["O", 0.0446, 0.4228, 0.6159], ["O", 0.1915, 0.8704, 0.5702], ["O", 0.3604, 0.6591, 0.5705], ["O", 0.085, 0.3523, 0.819], ["O", 0.8061, 0.1596, 0.968], ["O", 0.6586, 0.8143, 0.9679], ["O", 0.2636, 0.3466, 0.9124], ["Nb", 0.4837, 0.6268, 0.5941], ["O", 0.1741, 0.6482, 0.66], ["O", 0.1859, 0.8466, 0.9671], ["O", 0.0212, 0.0415, 0.9654], ["O", 0.7359, 0.4722, 0.6096], ["O", 0.4596, 0.4469, 0.614], ["O", 0.4967, 0.1437, 0.9258], ["O", 0.7176, 0.3986, 0.8757], ["O", 0.3121, 0.6693, 0.9671], ["Nb", 0.0094, 0.2626, 0.5972], ["O", 0.6827, 0.7912, 0.7846], ["O", 0.2345, 0.5439, 0.8636], ["O", 0.4866, 0.9993, 0.5698], ["O", 0.5146, 0.3951, 0.6624], ["O", 0.0131, 0.6714, 0.7159], ["O", 0.9593, 0.3116, 0.8726], ["O", 0.4967, 0.5993, 0.6824], ["O", 0.8174, 0.653, 0.9683], ["O", 0.8617, 0.2017, 0.5693], ["O", 0.8615, 0.3901, 0.731], ["Ge", 0.5287, 0.4578, 0.6958], ["O", 0.3324, 0.8309, 0.6145], ["O", 0.1669, 0.3325, 0.966], ["Nb", 0.5467, 0.3399, 0.5962], ["Nb", 0.7277, 0.8045, 0.8775], ["O", 0.0493, 0.2823, 0.7064], ["O", 0.3333, 0.1595, 0.9688], ["O", 0.3666, 0.1858, 0.5711], ["O", 0.5199, 0.7149, 0.8808], ["Ge", 0.7004, 0.2585, 0.8533], ["O", 0.6431, 0.7453, 0.6155], ["Nb", 0.6682, 0.1468, 0.9418], ["O", 0.8694, 0.5489, 0.7728], ["O", 0.8597, 0.0039, 0.876], ["O", 0.6772, 0.5116, 0.8229]]}, "structure_after_r2scan": {"lattice_angstrom": [[9.228, 5.328, 0.0], [-9.228, 5.328, 0.0], [0.0, 0.0, 50.949]], "sites_fractional": [["Si", 0.9956, 0.5004, 0.538], ["Si", 0.1709, 0.8388, 0.5386], ["Si", 0.9938, 0.9969, 0.5389], ["Si", 0.1647, 0.3324, 0.5381], ["Si", 0.3359, 0.6638, 0.5386], ["Si", 0.338, 0.1683, 0.5389], ["Si", 0.5021, 0.4981, 0.536], ["Si", 0.6637, 0.8301, 0.5373], ["Si", 0.4987, 0.9986, 0.538], ["Si", 0.6653, 0.332, 0.5357], ["Si", 0.8343, 0.6666, 0.5378], ["Si", 0.8354, 0.1703, 0.5379], ["C", 0.1681, 0.6674, 0.5274], ["C", 0.3348, 0.0021, 0.5253], ["C", 0.1656, 0.1642, 0.5275], ["C", 0.333, 0.4974, 0.5257], ["C", 0.4985, 0.8316, 0.5257], ["C", 0.4989, 0.3322, 0.5244], ["C", 0.6684, 0.6665, 0.5252], ["C", 0.8306, 0.9997, 0.5259], ["C", 0.6667, 0.1648, 0.5256], ["C", 0.8324, 0.5009, 0.5248], ["C", 0.0008, 0.8341, 0.5264], ["C", 0.0012, 0.3365, 0.5254], ["Si", 0.1673, 0.6669, 0.4891], ["Si", 0.3335, 0.0006, 0.4885], ["Si", 0.1664, 0.1657, 0.4892], ["Si", 0.3328, 0.4993, 0.4884], ["Si", 0.4995, 0.833, 0.4886], ["Si", 0.4992, 0.3327, 0.4879], ["Si", 0.6674, 0.6666, 0.4882], ["Si", 0.8326, 0.9999, 0.4886], ["Si", 0.6666, 0.1657, 0.4885], ["Si", 0.8333, 0.5005, 0.4881], ["Si", 0.0003, 0.8337, 0.4888], ["Si", 0.0003, 0.3341, 0.4885], ["C", 0.1667, 0.5, 0.4762], ["C", 0.3333, 0.8333, 0.4762], ["C", 0.1667, 1.0, 0.4762], ["C", 0.3333, 0.3333, 0.4762], ["C", 0.5, 0.6667, 0.4762], ["C", 0.5, 0.1667, 0.4762], ["C", 0.6667, 0.5, 0.4762], ["C", 0.8333, 0.8333, 0.4762], ["C", 0.6667, 1.0, 0.4762], ["C", 0.8333, 0.3333, 0.4762], ["C", 0.0, 0.6667, 0.4762], ["C", 0.0, 0.1667, 0.4762], ["Si", 0.1667, 0.5, 0.439], ["Si", 0.3333, 0.8333, 0.439], ["Si", 0.1667, 1.0, 0.439], ["Si", 0.3333, 0.3333, 0.439], ["Si", 0.5, 0.6667, 0.439], ["Si", 0.5, 0.1667, 0.439], ["Si", 0.6667, 0.5, 0.439], ["Si", 0.8333, 0.8333, 0.439], ["Si", 0.6667, 1.0, 0.439], ["Si", 0.8333, 0.3333, 0.439], ["Si", 0.0, 0.6667, 0.439], ["Si", 0.0, 0.1667, 0.439], ["C", 0.1667, 0.6667, 0.4267], ["C", 0.3333, 0.0, 0.4267], ["C", 0.1667, 0.1667, 0.4267], ["C", 0.3333, 0.5, 0.4267], ["C", 0.5, 0.8333, 0.4267], ["C", 0.5, 0.3333, 0.4267], ["C", 0.6667, 0.6667, 0.4267], ["C", 0.8333, 0.0, 0.4267], ["C", 0.6667, 0.1667, 0.4267], ["C", 0.8333, 0.5, 0.4267], ["C", 0.0, 0.8333, 0.4267], ["C", 0.0, 0.3333, 0.4267], ["Si", 0.1667, 0.6667, 0.3896], ["Si", 0.3333, 0.0, 0.3896], ["Si", 0.1667, 0.1667, 0.3896], ["Si", 0.3333, 0.5, 0.3896], ["Si", 0.5, 0.8333, 0.3896], ["Si", 0.5, 0.3333, 0.3896], ["Si", 0.6667, 0.6667, 0.3896], ["Si", 0.8333, 0.0, 0.3896], ["Si", 0.6667, 0.1667, 0.3896], ["Si", 0.8333, 0.5, 0.3896], ["Si", 0.0, 0.8333, 0.3896], ["Si", 0.0, 0.3333, 0.3896], ["C", 1.0, 0.5, 0.3774], ["C", 0.1667, 0.8333, 0.3774], ["C", 0.0, 0.0, 0.3774], ["C", 0.1667, 0.3333, 0.3774], ["C", 0.3333, 0.6667, 0.3774], ["C", 0.3333, 0.1667, 0.3774], ["C", 0.5, 0.5, 0.3774], ["C", 0.6667, 0.8333, 0.3774], ["C", 0.5, 1.0, 0.3774], ["C", 0.6667, 0.3333, 0.3774], ["C", 0.8333, 0.6667, 0.3774], ["C", 0.8333, 0.1667, 0.3774], ["Si", 1.0, 0.5, 0.3402], ["Si", 0.1667, 0.8333, 0.3402], ["Si", 0.0, 0.0, 0.3402], ["Si", 0.1667, 0.3333, 0.3402], ["Si", 0.3333, 0.6667, 0.3402], ["Si", 0.3333, 0.1667, 0.3402], ["Si", 0.5, 0.5, 0.3402], ["Si", 0.6667, 0.8333, 0.3402], ["Si", 0.5, 1.0, 0.3402], ["Si", 0.6667, 0.3333, 0.3402], ["Si", 0.8333, 0.6667, 0.3402], ["Si", 0.8333, 0.1667, 0.3402], ["C", 0.1667, 0.6667, 0.3278], ["C", 0.3333, 0.0, 0.3278], ["C", 0.1667, 0.1667, 0.3278], ["C", 0.3333, 0.5, 0.3278], ["C", 0.5, 0.8333, 0.3278], ["C", 0.5, 0.3333, 0.3278], ["C", 0.6667, 0.6667, 0.3278], ["C", 0.8333, 0.0, 0.3278], ["C", 0.6667, 0.1667, 0.3278], ["C", 0.8333, 0.5, 0.3278], ["C", 0.0, 0.8333, 0.3278], ["C", 0.0, 0.3333, 0.3278], ["H", 0.1667, 0.6667, 0.3068], ["H", 0.3333, 0.0, 0.3068], ["H", 0.1667, 0.1667, 0.3068], ["H", 0.3333, 0.5, 0.3068], ["H", 0.5, 0.8333, 0.3068], ["H", 0.5, 0.3333, 0.3068], ["H", 0.6667, 0.6667, 0.3068], ["H", 0.8333, 0.0, 0.3068], ["H", 0.6667, 0.1667, 0.3068], ["H", 0.8333, 0.5, 0.3068], ["H", 0.0, 0.8333, 0.3068], ["H", 0.0, 0.3333, 0.3068], ["Si", 0.002, 0.5038, 0.0006], ["Si", 0.1684, 0.8353, 0.9996], ["Si", 0.0022, 0.0054, 0.9978], ["Si", 0.1663, 0.3314, 0.9984], ["Si", 0.3301, 0.6657, 0.9993], ["Si", 0.3324, 0.1652, 0.0009], ["Si", 0.5018, 0.4985, 0.0], ["Si", 0.6652, 0.8294, 0.9998], ["Si", 0.4992, 0.0011, 0.0003], ["Si", 0.6663, 0.3314, 0.0019], ["Si", 0.8309, 0.6661, 0.0008], ["Si", 0.8287, 0.1639, 0.0002], ["C", 0.1669, 0.6684, 0.0126], ["C", 0.3331, 0.9993, 0.0128], ["C", 0.1668, 0.1678, 0.0123], ["C", 0.3326, 0.4994, 0.0111], ["C", 0.4988, 0.8326, 0.0113], ["C", 0.4995, 0.3317, 0.0127], ["C", 0.6661, 0.666, 0.0132], ["C", 0.8327, 0.9986, 0.0114], ["C", 0.665, 0.1651, 0.0134], ["C", 0.834, 0.5005, 0.0129], ["C", 0.0001, 0.8355, 0.0108], ["C", 0.9994, 0.3334, 0.011], ["Si", 0.1668, 0.6671, 0.0494], ["Si", 0.3332, 0.9996, 0.0495], ["Si", 0.1664, 0.1669, 0.0491], ["Si", 0.3329, 0.4997, 0.0487], ["Si", 0.4996, 0.833, 0.0489], ["Si", 0.4996, 0.3329, 0.0496], ["Si", 0.6666, 0.6667, 0.0496], ["Si", 0.8334, 0.9994, 0.0488], ["Si", 0.666, 0.1659, 0.0498], ["Si", 0.8336, 0.5002, 0.0497], ["Si", 0.0001, 0.8342, 0.0487], ["Si", 0.0001, 0.3333, 0.0488], ["C", 0.1667, 0.5, 0.0617], ["C", 0.3333, 0.8333, 0.0617], ["C", 0.1667, 1.0, 0.0617], ["C", 0.3333, 0.3333, 0.0617], ["C", 0.5, 0.6667, 0.0617], ["C", 0.5, 0.1667, 0.0617], ["C", 0.6667, 0.5, 0.0617], ["C", 0.8333, 0.8333, 0.0617], ["C", 0.6667, 1.0, 0.0617], ["C", 0.8333, 0.3333, 0.0617], ["C", 0.0, 0.6667, 0.0617], ["C", 0.0, 0.1667, 0.0617], ["Si", 0.1667, 0.5, 0.0988], ["Si", 0.3333, 0.8333, 0.0988], ["Si", 0.1667, 1.0, 0.0988], ["Si", 0.3333, 0.3333, 0.0988], ["Si", 0.5, 0.6667, 0.0988], ["Si", 0.5, 0.1667, 0.0988], ["Si", 0.6667, 0.5, 0.0988], ["Si", 0.8333, 0.8333, 0.0988], ["Si", 0.6667, 1.0, 0.0988], ["Si", 0.8333, 0.3333, 0.0988], ["Si", 0.0, 0.6667, 0.0988], ["Si", 0.0, 0.1667, 0.0988], ["C", 0.1667, 0.6667, 0.1112], ["C", 0.3333, 0.0, 0.1112], ["C", 0.1667, 0.1667, 0.1112], ["C", 0.3333, 0.5, 0.1112], ["C", 0.5, 0.8333, 0.1112], ["C", 0.5, 0.3333, 0.1112], ["C", 0.6667, 0.6667, 0.1112], ["C", 0.8333, 0.0, 0.1112], ["C", 0.6667, 0.1667, 0.1112], ["C", 0.8333, 0.5, 0.1112], ["C", 0.0, 0.8333, 0.1112], ["C", 0.0, 0.3333, 0.1112], ["Si", 0.1667, 0.6667, 0.1483], ["Si", 0.3333, 0.0, 0.1483], ["Si", 0.1667, 0.1667, 0.1483], ["Si", 0.3333, 0.5, 0.1483], ["Si", 0.5, 0.8333, 0.1483], ["Si", 0.5, 0.3333, 0.1483], ["Si", 0.6667, 0.6667, 0.1483], ["Si", 0.8333, 0.0, 0.1483], ["Si", 0.6667, 0.1667, 0.1483], ["Si", 0.8333, 0.5, 0.1483], ["Si", 0.0, 0.8333, 0.1483], ["Si", 0.0, 0.3333, 0.1483], ["C", 1.0, 0.5, 0.1605], ["C", 0.1667, 0.8333, 0.1605], ["C", 0.0, 0.0, 0.1605], ["C", 0.1667, 0.3333, 0.1605], ["C", 0.3333, 0.6667, 0.1605], ["C", 0.3333, 0.1667, 0.1605], ["C", 0.5, 0.5, 0.1605], ["C", 0.6667, 0.8333, 0.1605], ["C", 0.5, 1.0, 0.1605], ["C", 0.6667, 0.3333, 0.1605], ["C", 0.8333, 0.6667, 0.1605], ["C", 0.8333, 0.1667, 0.1605], ["Si", 1.0, 0.5, 0.1977], ["Si", 0.1667, 0.8333, 0.1977], ["Si", 0.0, 0.0, 0.1977], ["Si", 0.1667, 0.3333, 0.1977], ["Si", 0.3333, 0.6667, 0.1977], ["Si", 0.3333, 0.1667, 0.1977], ["Si", 0.5, 0.5, 0.1977], ["Si", 0.6667, 0.8333, 0.1977], ["Si", 0.5, 1.0, 0.1977], ["Si", 0.6667, 0.3333, 0.1977], ["Si", 0.8333, 0.6667, 0.1977], ["Si", 0.8333, 0.1667, 0.1977], ["C", 0.1667, 0.6667, 0.2101], ["C", 0.3333, 0.0, 0.2101], ["C", 0.1667, 0.1667, 0.2101], ["C", 0.3333, 0.5, 0.2101], ["C", 0.5, 0.8333, 0.2101], ["C", 0.5, 0.3333, 0.2101], ["C", 0.6667, 0.6667, 0.2101], ["C", 0.8333, 0.0, 0.2101], ["C", 0.6667, 0.1667, 0.2101], ["C", 0.8333, 0.5, 0.2101], ["C", 0.0, 0.8333, 0.2101], ["C", 0.0, 0.3333, 0.2101], ["H", 0.1667, 0.6667, 0.2311], ["H", 0.3333, 0.0, 0.2311], ["H", 0.1667, 0.1667, 0.2311], ["H", 0.3333, 0.5, 0.2311], ["H", 0.5, 0.8333, 0.2311], ["H", 0.5, 0.3333, 0.2311], ["H", 0.6667, 0.6667, 0.2311], ["H", 0.8333, 0.0, 0.2311], ["H", 0.6667, 0.1667, 0.2311], ["H", 0.8333, 0.5, 0.2311], ["H", 0.0, 0.8333, 0.2311], ["H", 0.0, 0.3333, 0.2311], ["O", 0.6624, 0.4579, 0.7116], ["Nb", 0.3409, 0.5072, 0.8934], ["O", 0.6736, 0.0801, 0.8694], ["O", 0.337, 0.5658, 0.624], ["Nb", 0.8228, 0.49, 0.9469], ["O", 0.9099, 0.7156, 0.8086], ["O", 0.5187, 0.4999, 0.9687], ["Nb", 0.8566, 0.5207, 0.8082], ["O", 0.6523, 0.807, 0.5695], ["O", 0.2154, 0.3201, 0.6646], ["O", 0.8426, 0.7295, 0.7408], ["O", 0.0921, 0.0344, 0.6682], ["Ge", 0.911, 0.915, 0.7442], ["O", 0.7045, 0.7516, 0.8392], ["O", 0.1868, 0.0532, 0.9242], ["O", 0.8122, 0.0008, 0.7336], ["O", 0.037, 0.5465, 0.8173], ["Nb", 0.1171, 0.1821, 0.9376], ["O", 0.8101, 0.3243, 0.8299], ["O", 0.9766, 0.5017, 0.5701], ["O", 0.7393, 0.7816, 0.9156], ["O", 0.6969, 0.0392, 0.9173], ["Nb", 0.3844, 0.451, 0.6521], ["Nb", 0.041, 0.4244, 0.8472], ["O", 0.5011, 0.0148, 0.9678], ["O", 0.9571, 0.9737, 0.7773], ["O", 0.069, 0.0105, 0.7234], ["Nb", 0.8984, 0.2087, 0.7395], ["O", 0.6604, 0.3338, 0.5673], ["O", 0.3422, 0.2749, 0.7093], ["O", 0.0155, 0.649, 0.6152], ["Nb", 0.185, 0.6653, 0.94], ["O", 0.5083, 0.2042, 0.8467], ["O", 0.7088, 0.5268, 0.9246], ["O", 0.1044, 0.1722, 0.6178], ["O", 0.5009, 0.1541, 0.6119], ["Nb", 0.1658, 0.6121, 0.6265], ["O", 0.9854, 0.6181, 0.9225], ["O", 0.8149, 0.1732, 0.7763], ["O", 0.2239, 0.9963, 0.6208], ["O", 0.8395, 0.6705, 0.5708], ["Ge", 0.8301, 0.114, 0.8902], ["O", 0.9131, 0.7631, 0.8791], ["O", 0.2937, 0.8439, 0.924], ["O", 0.3917, 0.4017, 0.8663], ["O", 0.856, 0.0186, 0.8178], ["O", 0.9299, 0.867, 0.6234], ["Nb", 0.9615, 0.166, 0.7941], ["Nb", 0.8376, 0.5416, 0.7344], ["O", 0.9783, 0.551, 0.8664], ["Nb", 0.8109, 0.8852, 0.5983], ["O", 0.8021, 0.3276, 0.9269], ["Nb", 0.8003, 0.8192, 0.8068], ["Nb", 0.6323, 0.6596, 0.9431], ["O", 0.9621, 0.9859, 0.5711], ["O", 0.8236, 0.0478, 0.6107], ["O", 0.2104, 0.5599, 0.915], ["O", 0.6709, 0.5643, 0.8772], ["Nb", 0.3392, 0.9639, 0.5964], ["O", 0.6811, 0.3308, 0.9696], ["Nb", 0.864, 0.5833, 0.8888], ["Ge", 0.0903, 0.0208, 0.6345], ["O", 0.4638, 0.5923, 0.9252], ["Nb", 0.556, 0.3991, 0.8547], ["O", 0.0063, 0.5266, 0.9678], ["Nb", 0.1436, 0.1599, 0.6987], ["Ge", 0.8844, 0.5619, 0.5913], ["O", 0.1542, 0.3297, 0.5705], ["Nb", 0.3187, 0.0195, 0.9417], ["O", 0.967, 0.1565, 0.9176], ["O", 0.0634, 0.2548, 0.7598], ["O", 0.5083, 0.4935, 0.5686], ["O", 0.0368, 0.3972, 0.6158], ["O", 0.1865, 0.8598, 0.5706], ["O", 0.3552, 0.6488, 0.5708], ["O", 0.0663, 0.3108, 0.819], ["O", 0.8043, 0.1539, 0.9684], ["O", 0.6565, 0.8072, 0.9677], ["O", 0.2572, 0.3329, 0.9137], ["Nb", 0.4714, 0.6072, 0.5945], ["O", 0.1641, 0.6205, 0.6595], ["O", 0.1843, 0.8419, 0.9673], ["O", 0.0153, 0.0304, 0.9661], ["O", 0.7252, 0.4601, 0.6094], ["O", 0.4462, 0.422, 0.6137], ["O", 0.4974, 0.1417, 0.9263], ["O", 0.7027, 0.3676, 0.8765], ["O", 0.3088, 0.6634, 0.9672], ["Nb", 0.0044, 0.2399, 0.5966], ["O", 0.6642, 0.7468, 0.784], ["O", 0.2178, 0.5106, 0.8638], ["O", 0.4832, 0.9886, 0.5698], ["O", 0.4894, 0.3489, 0.6611], ["O", 0.9988, 0.616, 0.7187], ["O", 0.9462, 0.2799, 0.8732], ["O", 0.4766, 0.5512, 0.6831], ["O", 0.8159, 0.648, 0.9684], ["O", 0.8566, 0.1903, 0.5696], ["O", 0.8329, 0.332, 0.731], ["Ge", 0.5072, 0.406, 0.6947], ["O", 0.3252, 0.8075, 0.614], ["O", 0.1595, 0.3211, 0.9662], ["Nb", 0.5367, 0.3202, 0.596], ["Nb", 0.7154, 0.7754, 0.8767], ["O", 0.0275, 0.2326, 0.7067], ["O", 0.3281, 0.1527, 0.9689], ["O", 0.3653, 0.1796, 0.5711], ["O", 0.5116, 0.6896, 0.8804], ["Ge", 0.6807, 0.225, 0.8543], ["O", 0.6331, 0.7241, 0.6147], ["Nb", 0.6686, 0.1436, 0.9423], ["O", 0.8368, 0.4941, 0.7722], ["O", 0.845, 0.9754, 0.8755], ["O", 0.6635, 0.4748, 0.8238]]}, "definitions": "The barrier for holes is the channel's valence edge less the insulator's, and that for electrons is the insulator's conduction edge less the channel's. By our own rule, the glass's valence edge passes over one filled level for every 20 anions, which in oxides usually puts it 0.2 to 0.7 eV under the highest, and with nitrogen can put it further. Its conduction edge passes over up to as many empty levels that are spread over fewer than ten atoms.", "run_times": ["r²SCAN and HSE06 on the channel's crystal (8 atoms): 8 s on 16 vCPUs (Intel Xeon).", "melt, quench and vibrations of the glass with PET-MAD, 6 runs (102 atoms): 1,101 to 1,796 s each on 4 vCPUs (AMD EPYC, Intel Xeon).", "r²SCAN relaxation of the glass in the DFT code, 6 runs (102 atoms): 315 to 978 s each on 16 vCPUs (AMD EPYC, Intel Xeon).", "levels of the glass in the DFT code, once with HSE06 and twice with dielectric-dependent PBE0, 6 runs (102 atoms): 487 to 1,802 s each on 16 vCPUs (Intel Xeon).", "melt and quench of the insulator on the channel with PET-MAD, 10 runs (282 atoms): 559 to 1,626 s each on 16 vCPUs (AMD EPYC, Intel Xeon).", "r²SCAN relaxation of the stack in the DFT code, 10 runs (378 atoms): 325 to 1,506 s each on 16 vCPUs (Intel Xeon)."]}